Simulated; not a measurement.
{"formula": "LiFeSe4O10", "space_group": "Pnc2", "property": "dielectric response", "method": {"name": "r²SCAN+U (U = 2.5 eV on Fe) finite displacements for the vibrations and the Born charges, by forces and Berry phases, and HSE06 perturbation theory for the electronic permittivity, at 0 K, in its magnetic order", "program": "dft", "known_error": "In our tests of this method on magnetic insulators in which HSE06 gave a value, most of them with a U, the electronic permittivity was typically 5% from the measured one (12 crystals, whose mean errors reached 10%), and the static one typically 7% (15, many measured at room temperature, whose mean errors reached 21%)."}, "notes": ["Perturbation theory here doesn't take r²SCAN with spin, so the electronic permittivity is HSE06's, on the same structure.", "The indices and the reflectance, at normal incidence, hold well below the gap and above the vibrations, and the polarisability is by Clausius and Mossotti's relation. A single permittivity is a mean over directions, and the single index and the reflectance follow from the mean electronic permittivity. The principal indices are listed lowest first, and the birefringence is their spread.", "Tensors have x along a and y in the plane of a and b, and a Born tensor is that of the atom at its site's listed position, with a row for each direction of the field. An element's sites are numbered in the structure's order.", "The listed frequencies are harmonic, at Γ and transverse, with each degenerate set given once. Stability away from Γ wasn't calculated.", "The static permittivity is for a cell that keeps its shape, so it leaves out any part from a piezoelectric strain.", "The remaining notes are on the crystal's structure and ground state.", "In our tests on oxides, the gap in r²SCAN with a U missed measured ones by 0.5 eV on average, and was about as often too wide as too narrow.", "r²SCAN+U can choose the wrong magnetic order, or give one to a crystal that really has none."], "structure": {"cell": {"a": 5.992, "b": 6.807, "c": 10.336}, "sites": [["Li", "2a", 0, 0, 0], ["Fe", "2b", 0.5, 0, 0.1233], ["Se", "4c", 0.2213, 0.1305, 0.7233], ["Se", "4c", 0.2767, 0.6354, 0.913], ["O", "2a", 0, 0, 0.633], ["O", "2b", 0.5, 0, 0.4944], ["O", "4c", 0.0875, 0.2017, 0.8546], ["O", "4c", 0.2213, 0.1638, 0.1287], ["O", "4c", 0.3134, 0.6506, 0.4923], ["O", "4c", 0.398, 0.6844, 0.7691]], "relaxed_in": "r²SCAN+U (U = 2.5 eV on Fe)", "starting_structure": "a calculated one from the Materials Project"}, "values": {"static_permittivity": 12.4, "electronic_permittivity": 3.9, "ionic_permittivity": 8.48, "refractive_index": 1.97, "principal_refractive_indices": [1.943, 1.976, 2.002], "birefringence": 0.059, "reflectance_below_the_gap": 0.107, "electronic_polarisability_Å3_per_formula_unit": 24.7, "static_permittivity_tensor": [[11.1, 0, 0], [0, 15.5, 0], [0, 0, 10.5]], "electronic_permittivity_tensor": [[3.78, 0, 0], [0, 4.01, 0], [0, 0, 3.9]], "born_charges_e": [{"site": "Li", "mean": 1.27, "tensor": [[1.25, -0.06, 0], [-0.06, 1.18, 0], [0, 0, 1.37]]}, {"site": "Fe", "mean": 4.37, "tensor": [[3.67, -0.65, 0], [-0.27, 4.49, 0], [0, 0, 4.94]]}, {"site": "Se1", "mean": 3.13, "tensor": [[2.93, 1.59, -0.41], [1.25, 3.51, 0.47], [0.09, 0.09, 2.94]]}, {"site": "Se2", "mean": 3.6, "tensor": [[3.46, -0.83, 0.25], [-1.41, 3.58, -0.21], [0.17, 0.29, 3.76]]}, {"site": "O1", "mean": -2.12, "tensor": [[-2.82, -1.03, 0], [-2.45, -2.09, 0], [0, 0, -1.44]]}, {"site": "O2", "mean": -2.07, "tensor": [[-2.76, -1.01, 0], [-2.42, -2.09, 0], [0, 0, -1.36]]}, {"site": "O3", "mean": -1.67, "tensor": [[-1.84, 0.34, 0.75], [0.36, -1.32, -0.39], [1.0, -0.56, -1.87]]}, {"site": "O4", "mean": -1.88, "tensor": [[-1.61, 1.42, 0.5], [0.65, -2.55, -0.78], [-0.02, -0.93, -1.48]]}, {"site": "O5", "mean": -2.03, "tensor": [[-1.14, -0.11, -0.18], [0.58, -2.68, 1.23], [-0.83, 1.7, -2.28]]}, {"site": "O6", "mean": -1.87, "tensor": [[-1.48, -0.2, 0.57], [0.06, -1.3, -0.34], [1.23, 0.06, -2.84]]}], "infrared_active_frequencies_cm-1": [55, 61, 71, 75, 83, 96, 100, 107, 115, 124, 126, 127, 146, 148, 150, 151, 163, 173, 177, 178, 181, 186, 189, 194, 213, 220, 222, 226, 230, 256, 261, 264, 269, 275, 283, 305, 307, 315, 329, 331, 336, 359, 362, 363, 379, 383, 393, 411, 419, 436, 438, 443, 456, 485, 504, 511, 521, 544, 559, 701, 702, 703, 719, 738, 745, 810, 812, 854, 861, 863, 876], "permittivity_that_each_adds": [0.0, 0.02, 0.01, 0.52, 0.1, 0.07, 0.72, 0.04, 0.04, 0.03, 0.09, 0.08, 0.02, 0.13, 0.03, 0.17, 0.13, 0.01, 0.23, 0.07, 0.06, 0.0, 0.0, 0.0, 0.01, 0.51, 0.14, 0.02, 0.22, 0.33, 0.01, 0.1, 0.01, 0.01, 0.4, 0.31, 0.0, 0.24, 0.02, 0.16, 0.0, 0.92, 0.0, 0.2, 0.45, 0.0, 0.11, 0.02, 0.08, 0.02, 0.19, 0.2, 0.0, 0.07, 0.24, 0.06, 0.03, 0.01, 0.09, 0.18, 0.39, 0.01, 0.01, 0.0, 0.0, 0.07, 0.01, 0.01, 0.02, 0.01, 0.04], "other_optical_frequencies_cm-1": [111, 121, 135, 153, 176, 185, 205, 231, 243, 295, 319, 335, 368, 391, 441, 459, 494, 524, 748, 802, 855, 906], "highest_polar_longitudinal_frequency_cm-1": 911}, "ground_state": {"method": "r²SCAN+U", "program": "dft", "energy_above_hull_meV_per_atom": 3, "magnetic_order": "antiferromagnetic"}, "notes_on_the_results": {"notes": ["Of the 8.48 that the ions add to the mean permittivity, 0.92 comes from the vibration at 359 cm⁻¹ (kinetic energy 78% O and 13% Se) and 0.72 from that at 100 cm⁻¹ (49% Se, 29% O and 19% Fe). The lowest vibration that adds 0.1 or more is at 75 cm⁻¹ (69% Se and 24% O), and adds 0.52. The polar vibrations' mean frequency, weighted by what each adds and taken over inverse squares, is 170 cm⁻¹.", "The lowest optical vibration's kinetic energy is 66% Se and 31% O, and the highest one's 84% O and 16% Se.", "For comparison, the crystal was relaxed again and calculated wholly in PBEsol, with a U of 3.5 eV on Fe. Its volume there is 0.8% smaller. Its gap on the k-mesh is then 1.71 eV. That gives a mean electronic permittivity of 4.81 and a static one of 15.6, with the lowest vibration at 53 cm⁻¹. That relaxation, and any run in PBEsol with phonons or Berry phases, count in this record's times, but not in its values."]}, "run_times": {"this_property": ["r²SCAN+U finite-difference Γ-point phonons with their ground state (64 atoms, 24 k-points, spin-polarised): 32 min on 16 vCPUs (AMD EPYC).", "r²SCAN+U single point with Berry-phase polarisation, 49 runs (64 atoms, 45 k-points, spin-polarised): 30 s to 7.5 min each on 16 vCPUs, summing to 2.3 h.", "HSE06 single point (64 atoms, 8 k-points, spin-polarised): 3.9 min on 16 vCPUs (Intel Xeon).", "HSE06 DFPT permittivity and Born charges with their ground state (64 atoms, 8 k-points, further k-points of its own for the field's response, spin-polarised): 42 min on 32 vCPUs (Intel Xeon).", "PBEsol+U single point, 2 runs (64 atoms, spin-polarised): 12 s (12 k-points) and 29 s (54 k-points) on 16 vCPUs (AMD EPYC).", "PBEsol+U relaxation (64 atoms, 12 k-points, spin-polarised, 8 steps): 33 s on 16 vCPUs (AMD EPYC).", "PBEsol+U single point with band energies, 2 runs (64 atoms, 54 k-points, spin-polarised): 56 s (bands at 11 k-points) and 3.6 min (bands at 47 k-points) on 16 vCPUs.", "PBEsol+U DFPT Γ-point phonons, permittivity and Born charges with their ground state (64 atoms, 24 k-points, 96-point k-mesh for the field's response in a reduced basis, spin-polarised): 7.4 h on 32 vCPUs (Intel Xeon).", "Together these used 306 vCPU-hours."]}}